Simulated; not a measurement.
{"formula": "FeSiO3", "space_group": "Pbca", "property": "the elastic constants, and the bulk, shear and Young's moduli", "method": {"name": "small strains, starting from the crystal as relaxed in PBE+D3", "program": "our DFT code", "run_in": "PBE+D3", "as_run": ["Our DFT code strained the relaxed crystal, in PBE+D3."], "in_general": "The cell is strained slightly along each independent direction, its atoms are relaxed, and the elastic constants are read from the stresses, in the ground state's own method and magnetic order. The moduli are Hill's means for a dense polycrystal at 0 K. They say how a perfect crystal gives at first, and nothing of when it yields or breaks. Our DFT code, VASP or ABINIT gives the forces and stresses, and our own scripts fit the constants to them. Outside our DFT code they also relax the atoms, and they correct VASP's stress for its cutoff."}, "notes": ["Our DFT code strained the relaxed crystal, in PBE+D3."], "caution": "Some of these results are doubtful; see the notes after them.", "values": {"bulk_modulus_in_GPa": null, "shear_modulus_in_GPa": null, "Young's_modulus_in_GPa": null}, "structure": {"cell": {"a": 5.347, "b": 19.136, "c": 8.939}, "sites": [["Fe", "8c", 0.0756, 0.1249, 0.1649], ["Fe", "8c", 0.0876, 0.1231, 0.4625], ["Si", "8c", 0.1009, 0.7216, 0.6623], ["Si", "8c", 0.2157, 0.0327, 0.8362], ["O", "8c", 0.111, 0.6925, 0.1612], ["O", "8c", 0.1317, 0.6861, 0.4984], ["O", "8c", 0.0676, 0.5566, 0.7148], ["O", "8c", 0.162, 0.1952, 0.764], ["O", "8c", 0.2147, 0.5693, 0.9948], ["O", "8c", 0.2156, 0.5531, 0.3417]], "relaxed_in": "PBE+D3", "starting_structure": "a measured one from the Crystallography Open Database"}, "notes_on_the_results": {"notes": ["Stiffness: no reliable result. The energy jumps in a strained cell, as it does where the electrons end in another state, so the stresses give no reliable elastic constants.", "A linear fit to the stresses all the same gives, in GPa, C₁₁ = 213, C₁₂ = 85.4, C₁₃ = 82.0, C₂₂ = 195, C₂₃ = 93.1, C₃₃ = 109, C₄₄ = 42.9, C₅₅ = 52.5, C₆₆ = 39.4 (atoms relaxed under strains of about 1%, x along a and y in the plane of a and b). Hill's mean of those gives a bulk modulus of 109 GPa and a shear modulus of 41.5 GPa. These numbers may be far off, and don't count as results."], "on_the_method": {"caveats": ["D3's coefficients change steeply with this crystal's size, which may have given it a false cell, energy, modulus or magnetic order."]}}, "run_times": {"this_calculation": ["Our DFT code, PBE+D3 relaxation in a fixed cell for the elastic constants, unconverged, 6 runs (80 atoms, 135 k-points, spin-polarised, 30 steps): 4.1 to 15 h each on 16 vCPUs (AMD EPYC), summing to 40 h.", "Our DFT code, PBE+D3 single point for the elastic constants, 7 runs (80 atoms, 135 k-points, spin-polarised): 8.4 to 44 min each on 16 vCPUs, summing to 3.6 h.", "Our DFT code, PBE+D3 relaxation in a fixed cell for the elastic constants (80 atoms, 135 k-points, spin-polarised, 17 steps): 69 min on 16 vCPUs (AMD EPYC).", "Together these used 716 vCPU-hours."]}}